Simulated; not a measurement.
{"formula": "FeAl", "space_group": "Pm-3m", "property": "relaxed structure and ground state", "method": {"name": "PBE", "program": "VASP 6.6.1", "in_general": "The crystal is relaxed with density functional theory in VASP, a plane-wave PAW code, using PBE, a GGA functional, with spin. DFT starts from a learned potential's guess (PET-MAD or PET-OMat) where that lies near the starting structure, and from the starting structure too where the guess goes far. A few collinear magnetic orders are tried wherever a moment survives, and the relaxation keeps the starting symmetry unless such an order lowers it. All this is at 0 K, for perfectly ordered crystals, without zero-point energy, spin–orbit coupling, a Hubbard U or long-range dispersion forces. VASP gives the energies, forces and stresses, and our own optimiser moves the atoms and the cell, with the stress corrected for the finite cutoff."}, "caution": "Some of these results are doubtful; see the notes after them.", "structure": {"cell": {"a": 2.875}, "sites": [["Fe", "1a", 0, 0, 0], ["Al", "1b", 0.5, 0.5, 0.5]], "relaxed_in": "PBE", "starting_structure": "a measured one from the Crystallography Open Database", "before_relaxation": {"space_group": "Pm-3m", "cell": {"a": 2.91}, "sites": [["Fe", "1a", 0, 0, 0], ["Al", "1b", 0.5, 0.5, 0.5]]}}, "values": {"volume_Å3_per_atom": 11.88, "density_g_per_cm3": 5.79, "formation_energy_eV_per_atom": -0.319, "band_gap_eV": 0.0, "magnetic_order": "ferromagnetic", "net_spin_moment_μB_per_formula_unit": 0.7, "largest_atomic_spin_moment_μB": 0.73}, "measured": ["Measured at an unlisted temperature: a = 2.910 Å (Makhlouf et al., Journal of Magnetism and Magnetic Materials 135, 257, 1994; COD 1541193). The relaxed volume is 3.6% smaller."], "notes_on_the_results": {"notes": ["Relaxed FeAl: space group Pm-3m, 2 atoms in the primitive cell, 11.88 Å³ per atom, 5.79 g/cm³", "Neighbours: Fe has 8 Al at 2.49 Å and 6 Fe at 2.87 Å. Al has 8 Fe at 2.49 Å and 6 Al at 2.87 Å.", "Formation energy: −0.319 eV per atom, from ferromagnetic bcc Fe (space group Im-3m) and fcc Al (space group Fm-3m).", "Magnetism: undecided, since the lowest states are too close to rank with confidence. One has opposed spins and no net moment, and the results here are for another, which is ferromagnetic, with a net moment of 0.70 μB per formula unit (μ₀M = 0.342 T). The moments within atomic spheres, whose radii are about 0.4 of each atom's shortest bond and so grow with it, are Fe 0.73 μB.", "This is the lowest state found from 11 collinear starts. On the structure relaxed from parallel spins, rougher runs with fewer k-points give the states these energies in meV per Fe, by the share of Fe–Fe pairs that are opposed: parallel, 0; 1/6 at 2.88 Å, +9.1; 1/3 at 2.88 Å, +22; half at 2.88 Å, +27. With each relaxed and with the full k-points, the best other state (2/3 at 2.88 Å) lies 2.0 meV per Fe higher. The list leaves out further states, from +29 up.", "Band gap (PBE): none, so it is a metal. The density of states at the Fermi level, averaged over about 0.1 eV, is 1.08 per eV per atom. Its spin polarisation is 76%, in favour of the minority spin."]}, "run_times": {"this_calculation": ["VASP, PBE single point, 15 runs: from 8 s (2 atoms, 13×13×13 k-mesh, light settings) to 3.0 min (8 atoms, 1,728 k-points, spin-polarised) on 16 vCPUs, summing to 9.9 min.", "The learned potential PET-OMat, finite-difference Hessian to precondition DFT's relaxation, 12 runs: from 8 s (2 atoms) to 13 s (4 atoms) on 4 vCPUs (Intel Xeon), summing to 2.2 min.", "VASP, PBE relaxation, 12 runs (spin-polarised): from 24 s (2 atoms, 2,048 k-points, 2 steps) to 3.8 min (8 atoms, 1,728 k-points, 2 steps) on 16 vCPUs, summing to 20 min.", "VASP, PBE single point with band energies (2 atoms, 6,912 k-points, bands at 176 k-points, spin-polarised): 30 s on 16 vCPUs (Intel Xeon).", "Together these used 8.2 vCPU-hours."]}}